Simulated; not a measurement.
{"formula": "Na3Ce2PuTe6", "space_group": "C2/m", "property": "orbital make-up of the electronic states", "method": {"name": "r²SCAN+rVV10, with Löwdin's projections of the states", "program": "our DFT code", "known_error": "In our tests on 61 crystals, our DFT code and VASP agreed within 0.05 eV on a centre and 1 point on a share nine times in ten, but another choice of orbitals often changes a share by 10 to 60% of itself, and typically moves a centre by 0.1 eV, or by 0.3 for an early metal's d and 0.7 for a metal's p."}, "notes": ["Our DFT code projects the states on free atoms' orbitals, made orthogonal by Löwdin's method, and our own script averages over energy, so counts and shares are approximate.", "A shell's centre is the mean energy of the middle 80% of its filled states, over all its element's atoms, and its marks are the means around their 10% and 90% points. Its count includes its share of the bonds, so a formally empty shell has one too.", "Energies are from the valence-band top, and states are counted down to −12 eV, or −17 for Ce 5d, Pu 6d, Te 5s and Te 5p. A shell may have gaps between its marks, so its centre is a mean and needn't be a level. Weight in a distant band can pull a mark far out, and the centre too.", "In reality the 5f states of Pu are much changed by spin–orbit coupling and by correlation, which are left out, so their figures are only a rough guide.", "The shares of the highest filled and the lowest empty state are means over any states that are degenerate with them. Those within 0.3 eV can differ, since a flatter band nearby can outweigh that state.", "The rest of the states lies in shells that aren't named, such as most elements' outer s, or in no orbital, as between the atoms. Most metals' empty p shells aren't projected on, so their neighbours' counts and shares take in part of that weight.", "The d shells of Ce and Pu are wide enough to take in part of the neighbours' states, so their weight in the filled states can be too high.", "These states are calculated without spin–orbit coupling, which would split Ce 4f and Te 5p.", "The remaining notes are on the crystal's structure and ground state.", "r²SCAN leaves the 4f electron of trivalent Ce at the Fermi level, which can make an insulator a metal. A partly filled 4f shell has several states in r²SCAN, and a calculation can end in one that is up to 0.1 eV per atom above the lowest.", "A partly filled 5f shell has several states in r²SCAN, and a calculation can end in one that is up to 0.1 eV per atom above the lowest, with another gap and another ranking of the magnetic orders.", "Spin–orbit coupling, which is left out, splits the 5f bands of plutonium, and may change the band gap markedly.", "Beside the open 4f shell of trivalent Ce, Eu or Yb, the gap in r²SCAN+rVV10 usually opens at the 4f levels, and was 4 to 8 times too narrow in our tests on five oxides.", "r²SCAN+rVV10 can choose the wrong magnetic order, or give one to a crystal that really has none."], "caution": "The crystal's structure or ground state is in some doubt; see the notes after the results.", "structure": {"cell": {"a": 7.894, "b": 13.661, "c": 7.826, "beta": 109.55}, "sites": [["Na", "2a", 0, 0, 0], ["Na", "4g", 0, 0.3324, 0], ["Ce", "4h", 0, 0.1665, 0.5], ["Pu", "2d", 0, 0.5, 0.5], ["Te", "4i", 0.251, 0, 0.7423], ["Te", "8j", 0.2458, 0.3355, 0.7423]], "relaxed_in": "r²SCAN+rVV10", "starting_structure": "a calculated one from the Alexandria database"}, "values": {"filled_shells": {"Ce 5d": {"electrons_per_atom": 1.8, "centre_eV": null, "lower_mark_eV": null, "upper_mark_eV": -1.6}, "Ce 4f": {"electrons_per_atom": 1.2, "centre_eV": -0.22, "lower_mark_eV": -1.5, "upper_mark_eV": 0.0}, "Pu 6d": {"electrons_per_atom": 2.1, "centre_eV": null, "lower_mark_eV": null, "upper_mark_eV": -1.8}, "Pu 5f": {"electrons_per_atom": 5.3, "centre_eV": -1.08, "lower_mark_eV": -2.0, "upper_mark_eV": -0.5}, "Te 5s": {"electrons_per_atom": 1.7, "centre_eV": -10.61, "lower_mark_eV": -10.9, "upper_mark_eV": -10.2}, "Te 5p": {"electrons_per_atom": 4.7, "centre_eV": -2.2, "lower_mark_eV": -3.3, "upper_mark_eV": -1.3}}, "shares_within_0.3_eV_of_the_valence_band_top_percent": {"Ce 4f": 96, "Te 5p": 2, "Ce 5d": 1}, "shares_within_0.3_eV_of_the_conduction_band_bottom_percent": {"Pu 5f": 85, "Te 5p": 7, "Ce 4f": 4, "Ce 5d": 3, "the rest": 1}, "shares_of_the_highest_filled_state_percent": {"Ce 4f": 90, "Te 5p": 8, "Pu 5f": 1, "Ce 5d": 1}, "shares_of_the_lowest_empty_state_percent": {"Pu 5f": 89, "Ce 5d": 5, "Te 5p": 4, "Ce 4f": 1, "the rest": 1}, "other_spins_edge_below_the_valence_band_top_eV": 0.8, "other_spins_edge_above_the_conduction_band_bottom_eV": 0.72, "top_and_bottom_have_opposite_spins": false}, "ground_state": {"method": "r²SCAN+rVV10", "program": "our DFT code", "energy_above_hull_meV_per_atom": 8, "magnetic_order": "ferromagnetic", "kind_of_order_is_decided_in_this_method": false}, "notes_on_the_results": {"notes": ["Part of Ce 5d lies far down, among the s bands, which pull its lower mark down to −9.0 eV, and can pull its centre too, which comes out at −2.92 eV, so neither is given as a value.", "Part of Pu 6d lies far down, among the s bands, which pull its lower mark down to −10.6 eV, and can pull its centre too, which comes out at −3.70 eV, so neither is given as a value.", "The remaining notes are on the crystal's structure and ground state.", "The ground state's moments on plutonium are the spins alone, without the orbital moments that spin–orbit coupling brings. The real moments on plutonium, and their order, may be quite different, or they may vanish.", "The magnetic order is undecided, since the runs disagree on how the lowest states rank.", "An earlier run with moments ended about 25 meV per atom below the ground state that is given, in a state of the electrons that the final runs didn't find again. So the crystal's energy is probably too high by about that, and the differences between its magnetic orders are in doubt."]}, "run_times": {"this_property": ["Our DFT code, r²SCAN+rVV10 single point with density of states (12 atoms, 100 k-points, 648-point k-mesh for the density of states, spin-polarised): 12 min on 16 vCPUs (Intel Xeon)."]}}